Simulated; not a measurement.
{"formula": "ZrAg", "space_group": "P4/nmm", "property": "phonon spectrum", "method": {"name": "harmonic phonons by finite displacements in r²SCAN", "program": "The DFT code for the forces and phonopy 4.13 for the interpolation, with our own scripts for the force constants and sums", "known_error": "In our tests on crystals that r²SCAN makes metals without moments, the entropy at 298 K was typically 2% from the measured one and at worst 13% too low (13 crystals), the highest optical frequency at Γ, without any longitudinal shift, typically 4% and at worst 14% (14), and the zone's boundary wasn't tested."}, "notes": ["The force constants are from frozen waves at 12 distinct wavevectors, on a superlattice that is at least 13 Å across.", "The electrons are smeared by 0.15 eV, which weakens any anomaly that comes from the Fermi surface.", "The sums over the modes are given whether or not the crystal survives to each temperature, and leave out anharmonicity, thermal expansion and the electrons' part.", "The k-points can move a metal's low modes far: in our tests a denser mesh raised one by half in one metal, and made a large imaginary one real in another.", "An instability that the Fermi surface causes between the calculated wavevectors could be missed, as could a weak one to a uniform strain.", "The Debye temperature is that of a Debye spectrum with the same mean frequency, and can lie far from the usual one, which rests on the sound waves.", "The dispersion's lines are in the reciprocal axes of the conventional cell, and run from Γ up to the wave that doubles the primitive cell. A point with * is interpolated, which is least sure for the lowest branches, and can make a real mode imaginary."], "structure": {"origin_choice": 2, "cell": {"a": 3.48, "c": 6.607}, "sites": [["Zr", "2c", 0.25, 0.25, 0.1443], ["Ag", "2c", 0.25, 0.25, 0.6128]], "relaxed_in": "r²SCAN", "starting_structure": "a measured one from the Crystallography Open Database"}, "values": {"has_imaginary_modes": false, "highest_frequency_cm-1": 218, "optical_frequencies_at_gamma_cm-1": [125, 125, 132, 132, 132, 150, 186, 186, 211], "frequencies_at_zone_boundary_cm-1": {"M": [54, 54, 115, 115, 129, 129, 160, 160, 168, 168, 196, 196], "Z": [69, 69, 74, 74, 88, 105, 143, 148, 148, 188, 188, 218], "A": [70, 70, 115, 115, 115, 115, 169, 169, 172, 172, 193, 193], "X": [74, 74, 113, 113, 125, 125, 138, 138, 150, 150, 211, 211], "R": [85, 85, 94, 94, 112, 112, 142, 142, 164, 164, 210, 210]}, "dispersion_cm-1": {"(ζ, 0, 0)": {"ζ = 0": [0, 0, 0, 125, 125, 132, 132, 132, 150, 186, 186, 211], "ζ = 1/8*": [35, 35, 49, 113, 115, 124, 132, 148, 155, 183, 191, 210], "ζ = 1/4": [67, 70, 80, 94, 107, 122, 132, 158, 158, 172, 201, 208], "ζ = 3/8*": [77, 80, 96, 102, 119, 122, 131, 155, 155, 156, 208, 209], "ζ = 1/2": [74, 74, 113, 113, 125, 125, 138, 138, 150, 150, 211, 211]}, "(ζ, ζ, 0)": {"ζ = 0": [0, 0, 0, 125, 125, 132, 132, 132, 150, 186, 186, 211], "ζ = 1/8*": [28, 48, 78, 105, 107, 126, 138, 151, 153, 188, 189, 209], "ζ = 1/4": [46, 86, 89, 90, 128, 133, 133, 150, 162, 193, 194, 203], "ζ = 3/8*": [53, 79, 104, 110, 127, 129, 132, 158, 174, 189, 196, 196], "ζ = 1/2": [54, 54, 115, 115, 129, 129, 160, 160, 168, 168, 196, 196]}, "(0, 0, ζ)": {"ζ = 0": [0, 0, 0, 125, 125, 132, 132, 132, 150, 186, 186, 211], "ζ = 1/8*": [18, 18, 27, 117, 117, 130, 138, 138, 148, 187, 187, 212], "ζ = 1/4*": [37, 37, 52, 104, 104, 125, 144, 144, 145, 187, 187, 215], "ζ = 3/8*": [54, 54, 74, 89, 89, 115, 143, 147, 147, 188, 188, 217], "ζ = 1/2": [69, 69, 74, 74, 88, 105, 143, 148, 148, 188, 188, 218]}}, "density_of_states": {"bin_width_cm-1": 20, "percent_of_modes": [0, 1, 3, 10, 13, 14, 13, 15, 10, 10, 11]}, "mean_frequency_cm-1": 134, "mean_frequency_by_element_cm-1": {"Zr": 157, "Ag": 110}, "debye_temperature_of_the_mean_frequency_K": 256, "widest_gap_cm-1": 0, "zero_point_energy_meV_per_atom": 24.9, "vibrational_free_energy_meV_per_atom": {"50 K": 24, "100 K": 19, "200 K": -3, "298 K": -38, "600 K": -187, "1000 K": -444}, "vibrational_entropy_J_per_K_mol_atoms": {"50 K": 4.4, "100 K": 14.1, "200 K": 28.7, "298 K": 38.1, "600 K": 55.2, "1000 K": 67.8}, "isochoric_heat_capacity_J_per_K_mol_atoms": {"50 K": 9.3, "100 K": 18.3, "200 K": 22.9, "298 K": 24.0, "600 K": 24.7, "1000 K": 24.9}, "isochoric_specific_heat_at_298_K_J_per_g_K": 0.241, "mean_on_site_force_constant_N_per_m": {"Zr": 143, "Ag": 85}, "rms_displacement_along_one_axis_at_298_K_Å": {"Zr": 0.075, "Ag": 0.091}, "rms_displacement_along_one_axis_at_0_K_Å": {"Zr": 0.037, "Ag": 0.04}, "rms_displacement_by_axis_at_298_K_Å": {"Zr": {"c": 0.074, "perpendicular to c": 0.075}, "Ag": {"c": 0.086, "perpendicular to c": 0.093}}}, "ground_state": {"method": "r²SCAN", "program": "dft", "energy_above_hull_meV_per_atom": 0, "magnetic_order": "none"}, "notes_on_the_results": {"notes": ["The zone's boundary is listed only where a wave doubles the cell. The softest mode there has 85% of its kinetic energy on Ag and 15% on Zr, and moves the atoms mostly perpendicular to c. Ag moves furthest.", "The spectrum has no gap wider than 6 cm⁻¹."]}, "run_times": {"this_property": ["r²SCAN single point (4 atoms, 1,728 k-points): 16 s on 4 vCPUs (AMD EPYC).", "r²SCAN single point, 26 runs: from 17 s (4 atoms, 1,728 k-points) to 96 s (16 atoms, 432 k-points) on 16 vCPUs (AMD EPYC), summing to 24 min.", "phonopy, phonon spectrum and thermal properties from given force constants (4 atoms): 1 s on 4 vCPUs (Intel Xeon).", "phonopy, phonon density of states from given force constants (4 atoms): 2 s on 4 vCPUs (Intel Xeon).", "phonopy, phonon dispersion from given force constants (4 atoms): 2 s on 4 vCPUs (Intel Xeon).", "Together these used 6.4 vCPU-hours."]}}